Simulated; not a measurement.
{"material": "amorphous SiO₂/largely crystalline HfO₂ with an oxide layer of 75% Po and 25% Ra", "family": "dipole layers between amorphous silica and largely crystalline hafnia", "design": {"dopant": "Ra", "codopant": "Po", "share": 75}, "added_cations_1e14_per_cm2": {"Po": 5.44, "Ra": 1.81}, "method": "Learned potentials made this structure. NEP89 quenched the two films, and PET-MAD relaxed them, and then, with every mass set to 25 u, melted the middle of the stack at 5000 K, held it at 3200 K for 4.5 ps, cooled it to 1400 K in 9 ps and then to 100 K, and relaxed it. r²SCAN at 500 eV (PAW, Γ point, dipole correction) then relaxed it for up to 12 steps, towards 0.12 eV/Å. Atoms tagged 0 stayed where the potentials put them, and those tagged 2 moved as one body. The undoped stacks' and crystalline oxides' values were calculated beforehand in the DFT code, with the same PAW files. A threshold shift is the vacuum step of a blank, which is the same stack with a layer of HfO₂, less this stack's.", "check_against_measurements": "This method missed its check: for six elements, differences between mean shifts were 0.32 V off, where 0.25 was allowed and predicting no change gives 0.44. That supports a large change's direction, and not its size. The other quantities are unchecked. No measured shift was compared for Po. No measured shift was compared for Ra.", "limits": "There is no silicon channel, gate metal or fixed charge, and the layer was put at the interface by hand. The potentials have no explicit long-range electrostatics. PET-MAD's energies favour large dipoles more than r²SCAN's do, so it probably exaggerates differences between layers. The slab's free faces can set its gap. The melt's height is fixed by an assumed volume for each oxide, which the added thickness mostly repeats.", "note": "This is one small glass. Its step scatters from glass to glass by 0.6 to 1.2 V, depending on the layer, so only the mean of many is a prediction. A state's shares are as the DFT code divides it among the atoms, and another division would give other shares.", "zero_of_the_shifts": "The blank only adds HfO₂ to HfO₂, which should shift nothing, yet its vacuum step lies 0.26 ± 0.05 V from that of the stack with no layer, for an unknown cause. So the zero of these shifts is unsure by about that much, and those from the blank were mostly more negative than the measured ones.", "threshold_shift_of_all_cells_V": {"mean": -1.266, "standard_error": 0.074, "cells": 126, "mean_from_the_stack_with_no_layer": -0.997}, "r2SCAN": {"vacuum_step_hafnia_less_silica_eV": 0.466, "slab_gap_eV": 2.436, "highest_filled_state_shares": {"O": 0.96, "Si": 0.0, "Hf": 0.04, "Po": 0.0, "Ra": 0.0}, "lowest_empty_state_shares": {"O": 0.48, "Si": 0.04, "Hf": 0.02, "Po": 0.46, "Ra": 0.0}, "threshold_shift_V": -1.493, "largest_force_left_eV_per_angstrom": 0.157, "dopants": {"Po": {"effective_coordination_number": 3.79, "oxygen_bond_angstrom": 2.086, "share_of_its_oxygens_on_Si": 0.35, "share_of_its_oxygens_on_Hf": 0.55}, "Ra": {"effective_coordination_number": 8.53, "oxygen_bond_angstrom": 2.892, "share_of_its_oxygens_on_Si": 0.25, "share_of_its_oxygens_on_Hf": 1.0}}, "Si_O_Si_bridges": 40, "oxygens_on_one_Si": 16, "O_O_bonds": 0}, "structure_from_the_learned_potentials": {"cell_angstrom": [10.5, 10.5, 29.0], "elements": "O Si O Si O O O O O O Si O Si O O O O Si O Si O O O Si O O Si O O O O Si Si Si O O Si O Si O O O O O O O Si Si Si O Si O Si Si O Si O O O O Si O Si Si O O O O O O Si O O Hf O O O O O O O Hf O O Hf O O Hf Hf Hf Hf O O O O O Hf O O O O O Hf O Hf Hf Hf O Hf O Hf Hf O O O Hf O Hf Hf O O O O Hf O O O O O O Hf O O Hf O O Hf O O Hf Hf O O O O Po O Ra O O Ra Po O O O O Po Po O O Po O Po O O O", "tags": "1000110001011011010110111001100111110001110011100010011110000100000001001121121222111222111222112121122121211221121121122122122221122211211222111111111111111111111111", "positions_angstrom": [[3.083, 4.274, 12.088], [8.499, 0.38, 6.258], [6.005, 5.307, 7.851], [9.253, 5.872, 6.793], [7.849, 4.313, 12.354], [6.882, 3.833, 9.822], [2.183, 1.842, 8.039], [8.112, 10.235, 7.702], [0.698, 2.908, 6.119], [6.264, 9.129, 9.25], [9.8, 2.844, 6.966], [9.041, 5.25, 10.124], [2.465, 1.176, 9.481], [5.594, 0.103, 7.232], [3.797, 0.212, 9.764], [9.413, 0.31, 10.582], [1.512, 9.627, 7.708], [6.486, 8.512, 10.711], [10.091, 1.973, 8.302], [8.844, 6.776, 9.681], [4.368, 4.12, 9.614], [7.318, 10.379, 5.246], [7.305, 1.151, 9.352], [3.752, 3.341, 10.904], [6.226, 6.312, 15.436], [7.854, 5.862, 5.961], [1.434, 7.113, 5.944], [0.421, 9.175, 12.119], [2.79, 8.353, 9.695], [1.994, 0.681, 5.679], [9.397, 4.352, 7.332], [0.151, 7.569, 11.909], [0.352, 0.132, 11.385], [5.667, 7.52, 16.369], [0.566, 0.251, 15.538], [4.91, 8.414, 11.13], [5.011, 2.874, 6.043], [5.503, 6.865, 5.743], [4.252, 7.87, 5.751], [7.369, 7.189, 10.369], [5.608, 8.908, 15.511], [1.293, 0.262, 10.086], [9.069, 6.907, 8.057], [4.816, 9.271, 5.035], [9.975, 7.63, 10.42], [2.519, 2.454, 10.443], [1.893, 4.034, 19.201], [2.5, 8.381, 8.099], [2.096, 2.129, 6.435], [8.59, 2.023, 6.236], [3.576, 9.379, 10.739], [5.71, 4.23, 5.462], [5.738, 3.947, 8.727], [8.154, 4.09, 10.792], [8.811, 2.245, 15.988], [8.954, 1.511, 9.534], [9.008, 2.728, 10.607], [1.685, 7.072, 7.564], [0.053, 6.23, 5.825], [9.991, 10.393, 5.952], [1.025, 9.971, 6.178], [5.979, 1.211, 13.846], [6.66, 10.376, 8.414], [6.28, 5.552, 6.25], [3.852, 8.416, 7.218], [5.303, 1.534, 5.161], [3.381, 3.003, 6.009], [5.571, 2.79, 7.588], [1.128, 8.597, 5.349], [4.154, 7.059, 16.86], [5.718, 0.02, 5.609], [2.946, 6.941, 5.258], [3.379, 4.628, 15.435], [1.392, 9.596, 17.446], [6.53, 9.324, 22.145], [7.458, 0.103, 17.343], [9.6, 7.128, 13.068], [6.528, 4.077, 22.146], [8.078, 2.235, 19.477], [8.28, 3.751, 23.957], [8.28, 9.002, 23.958], [4.778, 5.192, 22.44], [6.56, 7.759, 17.715], [4.897, 0.07, 20.354], [9.546, 3.498, 19.592], [10.029, 9.325, 22.142], [1.286, 1.309, 23.905], [8.278, 10.44, 22.432], [10.129, 7.166, 15.041], [2.566, 6.603, 15.548], [7.949, 4.01, 16.44], [10.032, 1.351, 21.951], [4.78, 1.309, 23.904], [3.026, 4.078, 22.147], [5.96, 3.337, 15.784], [7.838, 9.691, 19.864], [4.78, 10.439, 22.433], [2.921, 9.768, 15.922], [1.277, 3.749, 23.965], [9.458, 7.204, 18.797], [3.633, 2.238, 17.177], [6.529, 6.601, 21.955], [3.028, 7.855, 23.536], [6.73, 4.602, 17.954], [3.028, 2.602, 23.532], [6.456, 4.057, 19.864], [10.029, 2.605, 23.533], [8.568, 5.323, 14.99], [3.683, 1.39, 19.335], [1.275, 9.002, 23.959], [1.279, 5.19, 22.439], [0.811, 6.698, 18.756], [4.879, 2.446, 11.667], [3.032, 1.355, 21.944], [0.821, 2.86, 18.882], [1.818, 10.159, 13.894], [4.775, 3.749, 23.96], [8.348, 8.67, 18.162], [9.04, 0.22, 15.984], [10.032, 4.074, 22.146], [8.272, 1.312, 23.902], [1.239, 8.248, 14.465], [1.285, 6.562, 23.908], [1.278, 10.441, 22.431], [9.978, 10.012, 17.788], [3.034, 6.605, 21.952], [3.028, 9.33, 22.15], [10.029, 6.601, 21.955], [8.281, 6.561, 23.91], [1.048, 5.07, 20.195], [6.713, 0.671, 19.17], [6.527, 1.352, 21.946], [4.78, 8.999, 23.958], [6.53, 7.853, 23.537], [8.522, 0.015, 14.019], [2.077, 5.106, 17.957], [10.029, 7.857, 23.534], [4.996, 5.236, 20.311], [1.047, 7.491, 16.849], [6.527, 2.604, 23.53], [8.281, 5.191, 22.437], [4.779, 6.558, 23.914], [8.273, 4.858, 20.349], [5.533, 2.393, 19.197], [2.14, 0.403, 18.659], [7.15, 6.042, 13.522], [0.889, 5.593, 15.128], [4.484, 7.793, 19.676], [4.899, 10.481, 18.046], [3.163, 1.373, 14.228], [1.008, 3.027, 15.91], [4.742, 0.23, 16.039], [3.569, 7.053, 13.905], [0.728, 0.992, 12.69], [3.2, 3.311, 19.685], [1.841, 8.284, 19.106], [7.501, 0.807, 12.553], [3.546, 6.332, 12.071], [8.905, 8.471, 16.019], [7.19, 9.365, 11.876], [4.534, 4.107, 17.087], [9.415, 4.307, 17.781], [4.595, 2.844, 13.729], [2.981, 9.674, 12.19], [5.371, 5.199, 12.907], [1.461, 6.641, 11.908]]}, "structure_after_r2SCAN": {"cell_angstrom": [10.5, 10.5, 29.0], "elements": "O Si O Si O O O O O O Si O Si O O O O Si O Si O O O Si O O Si O O O O Si Si Si O O Si O Si O O O O O O O Si Si Si O Si O Si Si O Si O O O O Si O Si Si O O O O O O Si O O Hf O O O O O O O Hf O O Hf O O Hf Hf Hf Hf O O O O O Hf O O O O O Hf O Hf Hf Hf O Hf O Hf Hf O O O Hf O Hf Hf O O O O Hf O O O O O O Hf O O Hf O O Hf O O Hf Hf O O O O Po O Ra O O Ra Po O O O O Po Po O O Po O Po O O O", "tags": "1000110001011011010110111001100111110001110011100010011110000100000001001121121222111222111222112121122121211221121121122122122221122211211222111111111111111111111111", "positions_angstrom": [[3.138, 4.302, 12.058], [8.499, 0.38, 6.258], [6.005, 5.307, 7.851], [9.253, 5.872, 6.793], [7.853, 4.269, 12.344], [6.903, 3.803, 9.789], [2.183, 1.842, 8.039], [8.112, 10.235, 7.702], [0.698, 2.908, 6.119], [6.302, 9.048, 9.142], [9.8, 2.844, 6.966], [9.056, 5.194, 10.101], [2.508, 1.188, 9.482], [5.594, 0.103, 7.232], [3.836, 0.204, 9.746], [9.452, 0.264, 10.498], [1.512, 9.627, 7.708], [6.518, 8.461, 10.616], [10.091, 1.973, 8.302], [8.848, 6.72, 9.667], [4.366, 4.157, 9.579], [7.318, 10.379, 5.246], [7.292, 1.125, 9.365], [3.784, 3.365, 10.883], [6.233, 5.898, 15.31], [7.854, 5.862, 5.961], [1.434, 7.113, 5.944], [0.458, 9.105, 11.973], [2.817, 8.335, 9.674], [1.994, 0.681, 5.679], [9.397, 4.352, 7.332], [0.178, 7.498, 11.819], [0.374, 0.08, 11.324], [5.74, 7.146, 16.255], [0.68, 0.073, 15.496], [4.961, 8.393, 11.063], [5.011, 2.874, 6.043], [5.503, 6.865, 5.743], [4.252, 7.87, 5.751], [7.371, 7.109, 10.334], [5.67, 8.472, 15.306], [1.349, 0.26, 10.067], [9.069, 6.907, 8.057], [4.816, 9.271, 5.035], [9.987, 7.593, 10.338], [2.541, 2.477, 10.423], [2.019, 3.708, 18.8], [2.5, 8.381, 8.099], [2.096, 2.129, 6.435], [8.59, 2.023, 6.236], [3.628, 9.347, 10.697], [5.71, 4.23, 5.462], [5.738, 3.947, 8.727], [8.158, 4.048, 10.782], [8.882, 1.941, 15.639], [8.953, 1.484, 9.517], [8.996, 2.674, 10.619], [1.685, 7.072, 7.564], [0.053, 6.23, 5.825], [9.991, 10.393, 5.952], [1.025, 9.971, 6.178], [6.0, 0.912, 13.554], [6.66, 10.376, 8.414], [6.28, 5.552, 6.25], [3.852, 8.416, 7.218], [5.303, 1.534, 5.161], [3.381, 3.003, 6.009], [5.571, 2.79, 7.588], [1.128, 8.597, 5.349], [4.269, 6.708, 16.829], [5.718, 0.02, 5.609], [2.946, 6.941, 5.258], [3.581, 4.137, 15.303], [1.498, 9.274, 17.267], [6.741, 9.013, 21.797], [7.551, -0.195, 17.128], [9.607, 6.984, 12.922], [6.739, 3.766, 21.799], [8.212, 1.919, 19.268], [8.492, 3.44, 23.61], [8.491, 8.691, 23.61], [4.989, 4.88, 22.092], [6.689, 7.432, 17.542], [5.101, -0.18, 20.045], [9.75, 3.095, 19.395], [10.24, 9.014, 21.794], [1.498, 0.998, 23.557], [8.49, 10.129, 22.084], [10.25, 6.906, 14.885], [2.702, 5.954, 15.656], [8.118, 3.724, 16.205], [10.243, 1.04, 21.603], [4.992, 0.998, 23.556], [3.237, 3.767, 21.799], [6.109, 2.856, 15.613], [8.044, 9.438, 19.636], [4.991, 10.128, 22.085], [3.016, 9.53, 15.696], [1.488, 3.438, 23.617], [9.529, 6.825, 18.548], [3.776, 1.73, 16.914], [6.74, 6.29, 21.608], [3.24, 7.544, 23.189], [6.861, 4.282, 17.675], [3.24, 2.291, 23.184], [6.685, 3.712, 19.596], [10.24, 2.294, 23.185], [8.664, 5.152, 14.851], [3.79, 1.028, 19.041], [1.486, 8.691, 23.611], [1.49, 4.878, 22.092], [0.878, 6.385, 18.57], [4.912, 2.429, 11.55], [3.243, 1.044, 21.597], [0.989, 2.501, 18.539], [1.821, 9.974, 13.826], [4.986, 3.438, 23.613], [8.464, 8.328, 17.968], [9.153, -0.063, 15.855], [10.243, 3.763, 21.798], [8.483, 1.001, 23.554], [1.083, 8.216, 14.251], [1.496, 6.25, 23.561], [1.489, 10.13, 22.084], [10.093, 9.658, 17.629], [3.245, 6.294, 21.605], [3.239, 9.018, 21.802], [10.24, 6.29, 21.607], [8.492, 6.25, 23.563], [1.237, 4.706, 19.858], [6.853, 0.364, 18.967], [6.738, 1.04, 21.598], [4.991, 8.688, 23.61], [6.741, 7.542, 23.189], [8.523, -0.436, 13.961], [2.13, 4.803, 17.564], [10.24, 7.546, 23.186], [5.196, 4.857, 19.961], [1.166, 7.17, 16.641], [6.738, 2.293, 23.182], [8.492, 4.88, 22.09], [4.99, 6.247, 23.567], [8.497, 4.523, 20.004], [5.684, 2.109, 18.733], [2.236, -0.002, 18.578], [7.226, 5.998, 13.467], [0.995, 5.326, 14.856], [4.67, 7.511, 19.535], [4.994, 10.061, 17.8], [3.261, 1.299, 14.047], [1.117, 2.735, 15.487], [4.889, -0.168, 15.83], [3.45, 6.761, 14.008], [0.672, 0.904, 12.67], [3.383, 3.036, 19.202], [1.893, 7.952, 18.914], [7.71, 0.644, 12.574], [3.549, 6.322, 12.112], [8.99, 8.166, 15.879], [7.269, 9.368, 11.693], [4.764, 3.547, 17.024], [9.552, 3.907, 17.542], [4.714, 2.635, 13.652], [3.028, 9.56, 12.15], [5.486, 5.36, 12.646], [1.487, 6.585, 11.764]]}, "run_times": ["melt and quench of 2 cells with the learned potential PET-MAD, 64 runs (166 atoms): 2,063 to 6,003 s each on 4 vCPUs (AMD EPYC, Intel Xeon).", "r²SCAN relaxation, 128 runs (166 atoms): 557 to 3,109 s each on 16 vCPUs (AMD EPYC, Intel Xeon).", "HSE06 single point, 4 runs (166 atoms): 847 to 1,569 s each on 16 vCPUs (AMD EPYC, Intel Xeon)."]}